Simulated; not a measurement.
{"formula": "SrCaMgBi2", "space_group": "Cmc2_1", "property": "large polarons", "method": {"name": "r²SCAN+rVV10, by Fröhlich's model and Feynman's solution of it, from the band masses, the Born charges and the vibrations at Γ, with the response to a field in r²SCAN", "program": "dft", "known_error": "In our tests on six simple semiconductors and halides, the electrons' coupling lay within 20% of the value that follows from measurements in five (listed by Devreese, arXiv:cond-mat/0004497) and was half of it in CuCl (whose measured phonon we took from memory), and holes, edges of d or f bands and compounds of Pb, Bi or Po weren't tested."}, "notes": ["Spin–orbit coupling is left out. Where an edge is made of the levels of Bi, other than s levels, it can change that carrier's mass severalfold, and the other values change with the mass.", "Masses are in electron masses, at the polar phonons' energy from each band edge, and α is the Fröhlich coupling. The model leaves out short-range forces, which can trap a carrier whatever its α.", "Here k is in the reciprocal vectors of the cell that is given.", "The remaining notes are on the crystal's structure and ground state.", "The ground state's two gaps alone don't show whether spin–orbit coupling has inverted the bands.", "Without spin–orbit coupling, the gap in r²SCAN+rVV10 of a compound of Pb, Bi or Po can be far wider than the real one, as it is in PbTe and Bi₂Te₃.", "With spin–orbit coupling a gap in r²SCAN+rVV10 is usually too narrow, unless the bands are inverted, so it needn't be nearer the real one than the gap without."], "caution": "Some of these results are doubtful; see the notes after them.", "values": {"electron_frohlich_coupling": 0.673, "electron_polaron_binding_meV": 12, "electron_polaron_mass_m_e": 0.32, "hole_frohlich_coupling": 0.499, "hole_polaron_binding_meV": 9.1, "hole_polaron_mass_m_e": 0.19, "mean_longitudinal_polar_phonon_meV": 17}, "structure": {"cell": {"a": 4.798, "b": 18.331, "c": 7.412}, "sites": [["Sr", "4a", 0, 0.1978, 0], ["Ca", "4a", 0, 0.02, 0.2968], ["Mg", "4a", 0, 0.4035, 0.1245], ["Bi", "4a", 0, 0.1715, 0.5179], ["Bi", "4a", 0, 0.4371, 0.517]], "relaxed_in": "r²SCAN+rVV10", "starting_structure": "a guess, made by putting other elements into another crystal's structure, and relaxing or resizing it with learned potentials"}, "ground_state": {"method": "r²SCAN+rVV10", "program": "dft", "energy_above_hull_meV_per_atom": 0, "magnetic_order": "none"}, "notes_on_the_results": {"notes": ["ε∞ is 10.67 and ε₀ is 18.2, and 1/ε∞ − 1/ε₀, as a mean over directions, is 0.0385. The longitudinal polar modes that screen most lie between 8 and 30 meV. One mean stands for them only roughly.", "Electrons, at the zone-boundary point k = (0, 1, 0): the conductivity mass is 0.28, and α uses ⟨√m⟩² = 0.35. Summed over the polar modes, α is 0.67, and with a mean phonon of 17 meV the length √(ħ/2mω) is 25.1 Å. The polaron is bound by 11.6 meV, and its mass is 0.32. With the band's anisotropy, the coupling is taken to add to the polaron's mass as α = 0.83 would in a round band. By direction and band, the masses run from about 0.13 to 0.81 or more, so one mass stands for them only roughly.", "Holes, at Γ: the conductivity mass is 0.16, and α uses ⟨√m⟩² = 0.23. Summed over the polar modes, α is 0.50, and with a mean phonon of 18 meV the length √(ħ/2mω) is 30.4 Å. The polaron is bound by 9.1 meV, and its mass is 0.19. With the band's anisotropy, the coupling is taken to add to the polaron's mass as α = 0.77 would in a round band. By direction and band, the masses run from about 0.063 to 0.64 or more, so one mass stands for them only roughly.", "With so narrow a calculated gap, ε∞ and a light band's mass can be far off, and the polarons' values with them.", "Spin–orbit coupling more than halves the gap in r²SCAN+rVV10, so these values, which leave it out, may be far off."]}, "run_times": {"this_property": ["r²SCAN+rVV10 finite-difference Γ-point phonons with their ground state (10 atoms, 80 k-points): 98 s on 16 vCPUs (AMD EPYC).", "r²SCAN DFPT permittivity and Born charges with their ground state (10 atoms, 80 k-points, 630-point k-mesh for the density and further k-points of its own for the field's response): 2.7 min on 16 vCPUs (AMD EPYC).", "r²SCAN+rVV10 single point with band energies, 2 runs (10 atoms, 80 k-points, bands at 56 k-points): 11 to 17 s each on 16 vCPUs (AMD EPYC).", "Together these used 76 vCPU-minutes."]}}